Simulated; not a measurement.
{"formula": "MnPd4Zn", "space_group": "C2/m", "property": "orbital make-up of the electronic states", "method": {"name": "r²SCAN, with Löwdin's projections of the states", "program": "our DFT code", "known_error": "In our tests on 61 crystals, our DFT code and VASP agreed within 0.05 eV on a centre and 1 point on a share nine times in ten, but another choice of orbitals often changes a share by 10 to 60% of itself, and typically moves a centre by 0.1 eV, or by 0.3 for an early metal's d and 0.7 for a metal's p."}, "notes": ["Our DFT code projects the states on free atoms' orbitals, made orthogonal by Löwdin's method, and our own script averages over energy, so counts and shares are approximate.", "A shell's centre is the mean energy of the middle 80% of its filled states, over all its element's atoms, and its marks are the means around their 10% and 90% points. Its count includes its share of the bonds, so a formally empty shell has one too.", "In our tests against measurement (in arXiv:1505.05245 and arXiv:2007.11150), r²SCAN put the d states of Zn and Cd 1.6 to 3.2 eV too high.", "Energies are from the Fermi level, and states are counted down to −12 eV, or −17 for Zn 3d. A shell may have gaps between its marks, so its centre is a mean and needn't be a level. Weight in a distant band can pull a mark far out, and the centre too.", "Densities of states are of both spins, and are converged to about 5%, except beside narrow peaks and in dips. Those at the Fermi level are averaged over about 0.1 eV, so beside a steep edge they take in its tail.", "The remaining notes are on the crystal's structure and ground state.", "r²SCAN can give a metal moments that are too large, or that the real one lacks, and can choose the wrong order."], "caution": "Some of these results are doubtful; see the notes after them.", "values": {"filled_shells": {"Mn 3d": {"electrons_per_atom": 5.4, "centre_eV": -3.17, "lower_mark_eV": -4.7, "upper_mark_eV": -1.3}, "Pd 4d": {"electrons_per_atom": 9.5, "centre_eV": -2.71, "lower_mark_eV": -4.6, "upper_mark_eV": -1.0}, "Zn 3d": {"electrons_per_atom": 10.0, "centre_eV": -7.17, "lower_mark_eV": -7.4, "upper_mark_eV": -6.4}}, "states_at_the_fermi_level_per_eV_per_atom": 0.32, "mean_states_per_eV_per_atom_in_ranges_from_the_fermi_level": {"−1.5 to 0 eV": 1.11, "−0.3 to 0 eV": 0.33, "0 to 0.3 eV": 0.32, "0 to 1.5 eV": 0.34}, "shares_at_the_fermi_level_percent": {"Pd 4d": 48, "Mn 3d": 8, "the rest": 44}, "states_at_the_fermi_level_per_eV_per_atom_of_its_element": {"Mn 3d": 0.16, "Pd 4d": 0.23, "Zn 3d": 0.007}}, "structure": {"cell": {"a": 10.835, "b": 2.888, "c": 5.792, "beta": 105.47}, "sites": [["Mn", "2a", 0, 0, 0], ["Pd", "4i", 0.3413, 0, 0.1743], ["Pd", "4i", 0.3445, 0, 0.6681], ["Zn", "2c", 0, 0, 0.5]], "relaxed_in": "r²SCAN", "starting_structure": "a calculated one from the Alexandria database"}, "ground_state": {"method": "r²SCAN", "program": "our DFT code", "energy_above_hull_meV_per_atom": 29, "magnetic_order": "antiferromagnetic"}, "notes_on_the_results": {"notes": ["Within 1.5 eV of the Fermi level the density of states, per eV and atom and averaged over about 0.1 eV, is highest (1.90) at −1.10 eV. Within 1.5 eV of the Fermi level it is lowest (0.28) at +0.55 eV.", "The rest of the states lies in shells that aren't named, such as most elements' outer s, or in no orbital, as between the atoms. At the Fermi level it is so large that the named shells are a poor description. Most metals' empty p shells aren't projected on, so their neighbours' counts and shares take in part of that weight."]}, "run_times": {"this_property": ["Our DFT code, r²SCAN single point with density of states (12 atoms, 392 k-points, 2,184-point k-mesh for the density of states, spin-polarised): 3.5 min on 16 vCPUs (AMD EPYC)."]}}